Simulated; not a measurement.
{"formula": "HgIn2Te4", "space_group": "I-42m", "property": "the elastic constants, and the bulk, shear and Young's moduli", "method": {"name": "small strains, starting from the crystal as relaxed in rev-vdW-DF2", "program": "VASP 6.6.1", "run_in": "rev-vdW-DF2", "as_run": ["VASP strained the relaxed crystal, in rev-vdW-DF2."], "in_general": "The cell is strained slightly along each independent direction, its atoms are relaxed, and the elastic constants are read from the stresses, in the ground state's own method and magnetic order. The moduli are Hill's means for a dense polycrystal at 0 K. They say how a perfect crystal gives at first, and nothing of when it yields or breaks. Our DFT code, VASP or ABINIT gives the forces and stresses, and our own scripts fit the constants to them. Outside our DFT code they also relax the atoms, and they correct VASP's stress for its cutoff.", "caveats": ["Two orderings of Hg and In have been reported. This is the one in I-42m, and the one in I-4 is calculated apart."]}, "notes": ["VASP strained the relaxed crystal, in rev-vdW-DF2."], "values": {"bulk_modulus_in_GPa": 27, "shear_modulus_in_GPa": 14, "Young's_modulus_in_GPa": 35}, "structure": {"cell": {"a": 6.247, "c": 12.688}, "sites": [["Hg", "2a", 0, 0, 0], ["In", "4d", 0, 0.5, 0.25], ["Te", "8i", 0.2835, 0.2835, 0.1112]], "relaxed_in": "rev-vdW-DF2", "starting_structure": "a guess, made by ordering Hg and In as in a defect stannite, in the cell of an entry of the Crystallography Open Database"}, "notes_on_the_results": {"notes": ["Elastic constants in GPa (atoms relaxed under strains of about 1%, x along a and y in the plane of a and b): C₁₁ = 39.4, C₁₂ = 25.8, C₁₃ = 20.3, C₃₃ = 36.8, C₄₄ = 17.6, C₆₆ = 23.4.", "A polycrystal, by Hill's mean: bulk modulus 27.5 GPa, shear modulus 13.6 GPa, Young's modulus 35.1 GPa, Poisson's ratio 0.29."]}, "run_times": {"this_calculation": ["The learned potential PET-OMat, finite-difference Hessian to precondition DFT's relaxation, 4 runs (7 atoms): 10 to 11 s each on 4 vCPUs (AMD EPYC), summing to 41 s.", "VASP, rev-vdW-DF2 relaxation in a fixed cell for the elastic constants, 4 runs (7 atoms, 11×11×11 k-mesh): from 10 min (3 steps) to 42 min (4 steps) on 16 vCPUs, summing to 90 min.", "Together these used 24 vCPU-hours."]}}